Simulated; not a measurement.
{"formula": "HfTi2Mo", "space_group": "P4/mmm", "property": "magnetic ground state among collinear orders", "method": {"name": "r²SCAN", "program": "dft", "known_error": "On metals with no moment on V to Ni or in an f shell in our tests, it told rightly whether a magnet has a net moment or is an antiferromagnet in 4 of 7, gave moments to 7 of 18 that have no magnetic order, and made weak magnets' moments several times too large. Its competing phases and elements may have used any of our builds. Put on one zero, their energies agreed within 0.13 meV per atom in nine of ten, but about one magnetic run in fifty ended in another state."}, "notes": ["The values leave out spin–orbit coupling."], "structure": {"cell": {"a": 3.235, "c": 6.799}, "sites": [["Hf", "1a", 0, 0, 0], ["Ti", "2h", 0.5, 0.5, 0.2894], ["Mo", "1b", 0, 0, 0.5]], "relaxed_in": "r²SCAN", "starting_structure": "a calculated one from the Alexandria database"}, "values": {"magnetic_order": "none", "kind_of_order_is_decided_in_this_method": true, "net_moment_μB_per_formula_unit": 0.0}, "ground_state": {"method": "r²SCAN", "program": "dft", "energy_above_hull_meV_per_atom": 71}, "notes_on_the_results": {"notes": ["Another structure of this formula, one from Alexandria in space group Immm, lies 51 meV per atom below the crystal.", "No lower state came from starting with parallel or opposed spins."]}}